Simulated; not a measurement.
{"formula": "TlP2", "space_group": "P2_1/c", "property": "relaxed structure and formation energy", "method": {"name": "r²SCAN+rVV10", "program": "our DFT code"}, "notes": ["A learned potential took the relaxation's first steps, and DFT finished it. No distortion of lower symmetry was looked for, except any that an order of spins or orbitals brings, so the crystal may be unstable against one.", "The values with spin–orbit coupling rest on a further run, with no atom moved. All the others leave it out. In our tests on six compounds, our DFT code and VASP differed by 0.01 eV per atom on average in the coupling's effect on the formation energy.", "The hull is built from a list of measured and predicted phases of these elements, in the same method. Most of those were relaxed by a learned potential and then loosely by DFT, which in a few left the potential's cell as it was.", "Without spin–orbit coupling, which lowers free atoms of Tl, Pb, Bi and Po, the cohesive energy is too high.", "A label such as P1 counts that element's sites, in the structure's order.", "The formation energy is relative to hcp Tl and black P (measured enthalpies usually start from red P or else from white P, which lies higher)."], "caution": "Some of these results are doubtful; see the notes after them.", "structure": {"cell": {"a": 8.319, "b": 5.13, "c": 7.547, "beta": 109.22}, "sites": [["Tl", "4e", 0.1401, 0.0592, 0.3392], ["P", "4e", 0.3369, 0.7269, 0.1713], ["P", "4e", 0.4355, 0.0973, 0.8635]], "relaxed_in": "r²SCAN+rVV10", "before_relaxation": {"source": "a guess, made by putting other elements into another crystal's structure, and relaxing or resizing it with learned potentials", "space_group": "P2_1/c", "cell": {"a": 8.412, "b": 5.062, "c": 7.689, "beta": 104.58}, "sites": [["Tl", "4e", 0.1493, 0.0608, 0.3645], ["P", "4e", 0.3418, 0.7193, 0.1846], ["P", "4e", 0.4402, 0.1004, 0.8707]]}}, "values": {"formation_energy_eV_per_atom": -0.048, "energy_above_hull_meV_per_atom": 7, "cohesive_energy_eV_per_atom": 3.2, "band_gap_eV": 0.24, "gap_is_direct": false, "least_direct_gap_eV": 0.26, "density_g_per_cm3": 5.82, "volume_Å3_per_atom": 25.34, "magnetic_order": "none", "formation_energy_with_spin_orbit_eV_per_atom": -0.022, "band_gap_with_spin_orbit_eV": 0.24, "least_direct_gap_with_spin_orbit_eV": 0.25, "dimensions_of_bonding": 3, "is_polar": false, "nearest_neighbours_Å": {"P–P": 2.18, "Tl–P": 2.9}, "neighbours": {"Tl": "3 P (1 at 2.90, 1 at 2.93 and 1 at 2.98 Å) and 2 Tl at 3.43 Å [TlP₃, with angles of 79, 81 and 92°]", "P1": "2 P at 2.18 and 2.19 Å (104° apart) and 2 Tl at 2.90 and 2.93 Å", "P2": "3 P (1 at 2.18, 1 at 2.19 and 1 at 2.22 Å) and 1 Tl at 2.98 Å"}, "lowest_mixture_of_other_formulas": [{"formula": "TlP5", "space_group": "Pmc2_1", "share_of_atoms": 0.8, "formation_energy_eV_per_atom": -0.05, "structure_is_from": "the Materials Project"}, {"formula": "Tl", "share_of_atoms": 0.2}], "energy_above_that_mixture_meV_per_atom": -8}, "notes_on_the_results": {"notes": ["With a gap as narrow as this crystal's, r²SCAN+rVV10 can put the wrong valley lowest, as it does in Ge.", "Through its 3 P, Tl shares corners with 2 Tl (Tl–P–Tl 116°).", "The crystal's strongest bonds, judged by their lengths, formed layers before its relaxation, and now form a three-dimensional network. A bond that joins them, Tl–Tl, has shortened from 3.69 to 3.43 Å.", "The crystal lies 7 meV per atom above another structure of this formula, one built by analogy with a form of AgP₂, in space group P2_1/c too, with much the same sites. That structure has a formation energy of −0.055 eV per atom and 25.1 Å³ per atom, and is listed with 12 atoms in its primitive cell. On its own mesh of k-points, that structure's gap is 0.6 eV in r²SCAN+rVV10 (a full calculation, which looks between those k-points, may find it up to 1 eV narrower, or closed).", "No moments survive from a start with parallel spins.", "The band gap is indirect, from the zone-boundary point k = (0.5, 0, 0) to a point near k = (0.37, 0, 0.01). At their nearest, the two edges' k-points lie 0.10 Å⁻¹ apart. The least direct gap lies at the zone-boundary point k = (0.5, 0, 0). Here k is in the reciprocal axes of the conventional cell.", "Spin–orbit coupling changes the gap by at most a third, and on average narrows the direct gaps by under a third of the least one, so the bands are taken not to be inverted by it.", "In r²SCAN+rVV10, a gap as narrow as this crystal's is often half the real one, or less."], "on_the_method": {"known_error": "On compounds with a large volume per atom in our tests, it missed measured formation enthalpies by 0.06 eV per atom and volumes by 1.7% on average. Its competing phases and elements may have used any of our builds. Put on one zero, their energies agreed within 0.13 meV per atom in nine of ten, but about one magnetic run in fifty ended in another state."}}, "run_times": {"relaxation_and_ground_state": ["The learned potential PET-MAD, first guess at the structure, which DFT may not use (12 atoms): 12 s on 4 vCPUs (AMD EPYC).", "Our DFT code, r²SCAN+rVV10 single point, 4 runs (12 atoms): from 6 s (36 k-points, light settings) to 15 s (32 k-points, spin-polarised) on 4 vCPUs (Intel Xeon), summing to 41 s.", "Our DFT code, r²SCAN+rVV10 relaxation, 3 runs (12 atoms): from 8 s (140 k-points, 2 steps) to 22 s (60 k-points, 10 steps) on 16 vCPUs, summing to 41 s.", "Our DFT code, r²SCAN+rVV10 single point with band energies, 4 runs (12 atoms, 72 k-points): from 5 s (bands at 45 k-points) to 12 s (bands at 146 k-points) on 16 vCPUs, summing to 29 s.", "Our DFT code, r²SCAN+rVV10 single point with band energies (12 atoms, 72 k-points, bands at 10 k-points): 12 s on 4 vCPUs (Intel Xeon).", "Our DFT code, r²SCAN+rVV10+SOC single point with band energies, 2 runs (12 atoms, 36 k-points): 9 s (with a search for the band edges over many further k-points) and 10 s (bands at 15 k-points) on 16 vCPUs (AMD EPYC).", "Together these used 28 vCPU-minutes."]}}